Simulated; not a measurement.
{"formula": "CuCoGaF6", "space_group": "P-31c", "property": "relaxed structure and formation energy", "method": {"name": "r²SCAN+U (U = 2.3 eV on Co)", "program": "dft", "known_error": "On oxides and halides with a U in our tests, it missed measured formation enthalpies by 0.03 eV per atom and volumes by 1% on average. Its competing phases and elements may have used any of our builds. Put on one zero, their energies agreed within 0.13 meV per atom in nine of ten, but about one magnetic run in fifty ended in another state."}, "notes": ["A learned potential took the relaxation's first steps, and DFT finished it. No distortion of lower symmetry was looked for, except any that an order of spins or orbitals brings, so the crystal may be unstable against one.", "The hull is built from a list of measured and predicted phases of these elements, in the same method. Most of those were relaxed by a learned potential and then loosely by DFT, which in a few left the potential's cell as it was.", "The energies of the metals with a U, and of O₂, F₂ and Cl₂, each have a shift that is fitted to measured formation enthalpies.", "In our tests on fluorides of Cr and Co, the method favoured the metal's higher valence by about 0.2 eV per metal atom, which bears on the energy above the hull.", "The formation energy is relative to fcc Cu, Co's fitted energy, α-Ga and F₂'s fitted energy.", "Our list of phases has no other structure of this formula, so none was compared.", "In our tests on five chlorides and bromides, the gap in r²SCAN with a U was up to 1.5 eV too narrow. We have tested no fluoride, whose gap may be several eV too narrow.", "r²SCAN+U can choose the wrong magnetic order, or give one to a crystal that really has none."], "caution": "Some of these results are doubtful; see the notes after them.", "values": {"formation_energy_eV_per_atom": -2.271, "energy_above_hull_meV_per_atom": 122, "band_gap_eV": 0.25, "gap_is_direct": true, "least_direct_gap_eV": 0.25, "density_g_per_cm3": 4.71, "volume_Å3_per_atom": 11.98, "magnetic_order": "antiferromagnetic", "kind_of_order_is_decided_in_this_method": false, "net_moment_μB_per_formula_unit": 0.0, "dimensions_of_bonding": 3, "is_polar": false, "nearest_neighbours_Å": {"Ga–F": 1.9, "Co–F": 2.05, "Cu–F": 2.24}, "neighbours": {"Cu": "6 F at 2.24 Å [CuF₆ octahedron]", "Co": "6 F at 2.05 Å [CoF₆ octahedron, angles 77 to 97°]", "Ga": "6 F at 1.90 Å [GaF₆ octahedron, angles 84 to 93°]", "F": "1 Ga at 1.90 Å, 1 Co at 2.05 Å and 1 Cu at 2.24 Å"}, "shortest_distances_of_other_pairs_Å": {"Co–Ga": 3.02, "Cu–Co": 3.78, "Cu–Ga": 3.78}, "lowest_mixture_of_other_formulas": [{"formula": "GaF3", "space_group": "R-3c", "share_of_atoms": 0.444, "formation_energy_eV_per_atom": -2.918, "structure_is_from": "the Materials Project"}, {"formula": "CoF2", "space_group": "P4_2/mnm", "share_of_atoms": 0.333, "formation_energy_eV_per_atom": -2.363, "structure_is_from": "the Materials Project"}, {"formula": "CuF2", "space_group": "P2_1/c", "share_of_atoms": 0.167, "formation_energy_eV_per_atom": -1.847, "structure_is_from": "the Materials Project"}, {"formula": "Cu", "share_of_atoms": 0.056}], "energy_above_that_mixture_meV_per_atom": 122}, "structure": {"cell": {"a": 5.223, "c": 9.13}, "sites": [["Cu", "2b", 0, 0, 0], ["Co", "2c", "1/3", "2/3", 0.25], ["Ga", "2d", "2/3", "1/3", 0.25], ["F", "12i", 0.0212, 0.3667, 0.637]], "relaxed_in": "r²SCAN+U (U = 2.3 eV on Co)", "before_relaxation": {"source": "a calculated one from the Alexandria database", "space_group": "P-31c", "cell": {"a": 5.285, "c": 9.355}, "sites": [["Cu", "2b", 0, 0, 0], ["Co", "2c", "1/3", "2/3", 0.25], ["Ga", "2d", "2/3", "1/3", 0.25], ["F", "12i", 0.0188, 0.3649, 0.6376]]}}, "notes_on_the_results": {"notes": ["The lowest orders that were compared lie within 1 meV per magnetic atom of each other, so in this method the crystal would order only below about 10 K, if at all, unless other pairs of spins couple more strongly.", "In a separate calculation of its elastic constants at 0 K, a strain lowered the structure's energy, so it came out mechanically unstable. These values are for it undistorted.", "Through its 6 F, Cu shares corners with 6 Co and 6 Ga. Through its 6 F, Co shares edges with 3 Ga, and corners with 6 Cu. Through its 6 F, Ga shares edges with 3 Co, and corners with 6 Cu.", "The magnetic order is undecided, since the lowest states are too close to rank with confidence.", "Occupations of the d shells' natural orbitals, out of 1 for each spin, with U = 2.3 eV on Co: Co, majority 1.00 × 5 and minority 1.00 × 2, 0.09 × 2, 0.03.", "The electrons with a U may settle in several states, and this is the lowest that a search found in this cell.", "The band gap is direct, at Γ."]}, "run_times": {"relaxation_and_ground_state": ["The learned potential PET-OMat, first guess at the structure, which DFT may not use (18 atoms): 8 s on 4 vCPUs (AMD EPYC).", "r²SCAN+U single point, 7 runs (18 atoms, spin-polarised): from 14 s (48 k-points) to 35 s (144 k-points, light settings) on 4 vCPUs (AMD EPYC), summing to 2.4 min.", "r²SCAN+U single point, 7 runs (spin-polarised): from 13 s (18 atoms, 192 k-points) to 35 s (36 atoms, 72 k-points, light settings) on 16 vCPUs (AMD EPYC), summing to 2.6 min.", "r²SCAN+U search for the lowest filling of the orbitals, 2 runs (18 atoms, 18 k-points, spin-polarised, light settings): 17 s to 2.5 min each on 4 vCPUs (AMD EPYC).", "r²SCAN+U relaxation (18 atoms, 144 k-points, spin-polarised, 7 steps): 21 s on 16 vCPUs (AMD EPYC).", "r²SCAN+U single point (18 atoms, 144 k-points, light settings): 28 s on 4 vCPUs (AMD EPYC).", "r²SCAN+U single point with band energies, 2 runs (18 atoms, 196 k-points, spin-polarised): 20 s (bands at 39 k-points) and 26 s (bands at 72 k-points) on 16 vCPUs (AMD EPYC).", "Together these used 82 vCPU-minutes."]}}